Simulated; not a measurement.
{"formula": "KPr(SeO4)2", "space_group": "P2_1/c", "property": "Bader charges", "method": {"name": "r²SCAN, with Bader's analysis of the density", "program": "our DFT code", "known_error": "In our tests on ten compounds of lanthanides with 4f in the core, our DFT code's charge on the lanthanide was 0.03 to 0.08 e higher than VASP's, and no other element's differed by more."}, "notes": ["Sites are numbered by element in the order of the structure's list, and are given only where an element's atoms differ by 0.05 e or more.", "A Bader charge is not an oxidation state: in a salt it's usually smaller, and in an alloy it also counts how the atoms share the space.", "Our own script averages the atoms' charges, and gives any maximum of the density on a bond between two like atoms of a non-metal or metalloid to those atoms.", "The remaining notes are on the crystal's structure and ground state.", "Pr is calculated as trivalent, with its 4f electrons held in the core, so their moment and levels are left out. Its PAW file is pslibrary's, regenerated with an added f projector that was set by agreement with VASP.", "Pr's filled 4f level can really lie above the anions' bands, and narrow the gap greatly.", "The gap in r²SCAN is usually too narrow, unless a real 4f level lies inside it."], "structure": {"cell": {"a": 8.755, "b": 7.396, "c": 11.131, "beta": 91.66}, "sites": [["K", "4e", 0.066, 0.1439, 0.3414], ["Pr", "4e", 0.4421, 0.6662, 0.652], ["Se", "4e", 0.2162, 0.6581, 0.4102], ["Se", "4e", 0.3075, 0.1636, 0.6078], ["O", "4e", 0.0871, 0.5166, 0.3646], ["O", "4e", 0.1238, 0.1465, 0.6027], ["O", "4e", 0.1916, 0.7463, 0.0423], ["O", "4e", 0.2468, 0.6839, 0.8088], ["O", "4e", 0.3608, 0.1601, 0.1937], ["O", "4e", 0.3813, 0.5521, 0.443], ["O", "4e", 0.3749, 0.168, 0.4721], ["O", "4e", 0.3969, 0.5001, 0.1859]], "relaxed_in": "r²SCAN", "starting_structure": "a measured one from the Crystallography Open Database"}, "values": {"mean_charges_e": {"K": 0.9, "Pr": 2.37, "Se": 2.97, "O": -1.15}, "charges_of_unlike_sites_e": {"O1": -1.08, "O2": -1.09, "O3": -1.15, "O4": -1.16, "O5": -1.19, "O6": -1.21, "O7": -1.15, "O8": -1.19}, "mean_basin_volumes_Å3": {"K": 19.4, "Pr": 16.7, "Se": 8.3, "O": 15.9}}, "ground_state": {"method": "r²SCAN", "program": "our DFT code", "energy_above_hull_meV_per_atom": 0, "magnetic_order_without_4f_moments": "none"}, "run_times": {"this_property": ["Our DFT code, r²SCAN single point with Bader charges (48 atoms, 60 k-points): 46 s on 16 vCPUs (AMD EPYC)."]}}